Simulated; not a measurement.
{"series": "Ti(CH3CH(CH3)O)3*, on the clean faces of conductors", "what_changes": "the face", "about": "These values are gathered from the members' own records, and the series may have further members that aren't given here. A pair of members is compared in the methods that have both. The methods disagree on it if two put it in opposite orders, each by more than any stated margin, and it's otherwise too close to tell if one is within that margin. Signs are counted likewise. A percentage is null where the mean size is within the margin. Agreement between methods doesn't show that they're right.", "quantities": [{"quantity": "the energy of Ti(solid) + 9 CH4(g) + 3 H2O(g) → Ti(CH3CH(CH3)O)3* + 10.5 H2(g), in eV", "methods_and_checks": ["Plane-wave PAW DFT. rev-vdW-DF2 made the structures and vibrations, from starts that learned potentials proposed, and r²SCAN+rVV10, optB88-vdW and RPBE are single points on those structures. optB88-vdW is close kin to rev-vdW-DF2, so their agreement shows little, and RPBE has no dispersion, so it binds large fragments too weakly. A star marks what is adsorbed. Each fragment is alone in its cell on a clean face, where a film that grows is crowded and rough. Energies are electronic, with no zero-point energy unless they say so. Against 9 binding energies of H, O and small molecules on Ru, Rh and Ir, derived from measurements, the mean absolute error was 0.33 eV (29% of the mean size) in rev-vdW-DF2, 0.49 (43%) in r²SCAN+rVV10, 0.33 (29%) in optB88-vdW and 0.29 (25%) in RPBE. In rev-vdW-DF2, all of them were too strong. RPBE's error is mostly that of NH₃ and two alkanes, which it binds too weakly or not at all. In rev-vdW-DF2, 7 differences between them of over 0.2 eV (0.61 on average) were 25% off, and 100% had the right sign. So rev-vdW-DF2 missed our pass mark (0.2 eV and 25%, with differences under 50% off and 85% right in sign). Trends between faces are barely tested. No measured case had a halogen, a precursor or a large ligand, or was on Mo or a compound. In all 26 whole reactions that were checked against tabulated enthalpies (of metal halides, carbonyls and RuO₄), all four methods put the way from the gaseous precursor to the film too far uphill, by a mean 1.6 to 1.9 eV a molecule (47% to 57% of the mean size). Their spread doesn't show this error, and how it's shared among the steps is unknown."], "members": [{"member": "Al₃Ti(110)", "rev-vdW-DF2": 0.61, "r²SCAN+rVV10": 1.03, "optB88-vdW": 0.15, "RPBE": 4.16}, {"member": "C49-TiSi₂(021)", "rev-vdW-DF2": 1.2, "r²SCAN+rVV10": 1.57, "optB88-vdW": 0.8, "RPBE": 4.89}, {"member": "C54-TiSi₂(111)", "rev-vdW-DF2": 1.27, "r²SCAN+rVV10": 1.82, "optB88-vdW": 0.81, "RPBE": 4.63}, {"member": "C54-TiSi₂(131)", "rev-vdW-DF2": -1.08, "r²SCAN+rVV10": -0.71, "optB88-vdW": -1.58, "RPBE": 2.59}, {"member": "TiN(100)", "rev-vdW-DF2": 0.75, "r²SCAN+rVV10": 1.08, "optB88-vdW": 0.15, "RPBE": 4.65}, {"member": "Ti₅Si₃(0001)", "note": "It has no spin in r²SCAN+rVV10, which would make the slab a stronger magnet. Its energy includes rev-vdW-DF2's change with spin less the clean slab's, of 0.00 eV. It had the program's warning on its electronic state: unconfirmed state.", "rev-vdW-DF2": -0.45, "r²SCAN+rVV10": -0.08, "optB88-vdW": -0.88, "RPBE": 3.64}, {"member": "γ-TiAl(110)", "rev-vdW-DF2": 0.53, "r²SCAN+rVV10": 0.93, "optB88-vdW": 0.05, "RPBE": 3.98}], "agreement": {"margin": 0.05, "all methods but RPBE": {"on_each_member's_sign": {"agree": 6, "disagree": 0, "too_close_to_tell": 1}, "on_each_pair's_order": {"agree": 19, "disagree": 0, "too_close_to_tell": 2}}, "all methods": {"on_each_member's_sign": {"agree": 4, "disagree": 2, "too_close_to_tell": 1}, "on_each_pair's_order": {"agree": 18, "disagree": 1, "too_close_to_tell": 2}}, "r²SCAN+rVV10 against rev-vdW-DF2": {"on_each_member's_sign": {"agree": 7, "disagree": 0}, "on_each_pair's_order": {"agree": 20, "disagree": 0, "too_close_to_tell": 1}, "mean_difference": 0.401, "mean_absolute_difference_as_percent_of_the_mean_size": 47.7, "mean_absolute_difference_in_changes_between_members_as_percent_of_their_mean_size": 7.5}, "optB88-vdW against rev-vdW-DF2": {"on_each_member's_sign": {"agree": 6, "disagree": 0, "too_close_to_tell": 1}, "on_each_pair's_order": {"agree": 19, "disagree": 0, "too_close_to_tell": 2}, "mean_difference": -0.476, "mean_absolute_difference_as_percent_of_the_mean_size": 56.5, "mean_absolute_difference_in_changes_between_members_as_percent_of_their_mean_size": 7.2}, "RPBE against rev-vdW-DF2": {"on_each_member's_sign": {"agree": 5, "disagree": 2}, "on_each_pair's_order": {"agree": 19, "disagree": 1, "too_close_to_tell": 1}, "mean_difference": 3.67, "mean_absolute_difference_as_percent_of_the_mean_size": 436.5, "mean_absolute_difference_in_changes_between_members_as_percent_of_their_mean_size": 30.6}}}]}